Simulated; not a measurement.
{"formula": "ZnAlON", "space_group": "Pca2_1", "property": "spontaneous polarisation and its reversal", "method": {"name": "r²SCAN, by the Berry phase along a path from a relaxed non-polar structure, at 0 K", "program": "The DFT code, with our own scripts for that structure, the path, the branch and the barrier", "known_error": "In our tests on 22 ferroelectric phases, the polarisation at 0 K was typically 28% from the one measured at finite temperature and usually too high, by half or more in all five with barriers under 5 meV per atom. At worst it was 6.6 times the measured one in SrBi₂Ta₂O₉ and 3.5 times in Sn₂P₂S₆, or 1.9 and 2.3 times other published values, which we took up only after seeing those misses. No measurement tests the barrier or the field."}, "notes": ["The polarisation is the change from the reference, a non-polar structure halfway to the reversed crystal, on the one branch that the Berry phase follows over 7 points of a path from there to the crystal, which are interpolated and not relaxed. It is the charge that this route carries, and one that moves other atoms, or turns whole molecules, can give another size or the opposite sign.", "The reference was relaxed with its symmetry held, and is given with its own axes, origin and order of sites.", "The shifts of the crystal's sites run from the reference to the crystal, and are measured from the mean of the O atoms.", "The reference is the top of the path. Another route could be easier.", "The ideal field comes from the path's steepest slope of the energy against the polarisation, with the whole crystal turning over at once. Real crystals switch at far lower fields, by moving the walls between domains, if they don't break down first.", "Of six far references that were found, DFT was given only the two that a learned potential, PET-OMat, chose after relaxing each itself. No value here is the potential's.", "References were sought only in the crystal's primitive cell. An antipolar order that needs a larger cell wasn't tried, and could lie far lower, even below the crystal.", "Beside a near reference, a far one is taken for the top of the polar well only where a firm path with a low barrier leads to it.", "The remaining notes are on the crystal's structure and ground state.", "The gap in r²SCAN is typically 20 to 30% too narrow, by our tests."], "caution": "Some of these results are doubtful; see the notes after them.", "values": {"spontaneous_polarisation_μC_per_cm2": 108, "switching_barrier_upper_bound_meV_per_atom": 135, "polar_well_depth_upper_bound_meV_per_atom": 135, "ideal_switching_field_upper_bound_MV_per_cm": 38.5, "its_components_along_the_axes_μC_per_cm2": {"c": 108}, "quanta_between_branches_μC_per_cm2": {"c": 46.4}, "shifts_along_the_polarisation_Å": {"Zn": 0.5, "Al": 0.5, "O": 0.0, "N": -0.17}, "reference_band_gap_eV": 1.9, "reference_energy_above_the_crystal_meV_per_atom": 135, "reference_structure": {"space_group": "Pbcm", "cell": {"a": 6.671, "b": 5.796, "c": 4.342}, "sites": [["Zn", "4d", 0.1344, 0.0808, 0.25], ["Al", "4d", 0.3815, 0.587, 0.25], ["O", "4d", 0.1385, 0.4322, 0.25], ["N", "4d", 0.3859, 0.908, 0.25]]}}, "structure": {"cell": {"a": 5.477, "b": 6.311, "c": 5.097}, "sites": [["Zn", "4a", 0.0759, 0.1397, 0], ["Al", "4a", 0.0864, 0.6173, 0.0008], ["O", "4a", 0.0664, 0.1388, 0.4019], ["N", "4a", 0.0964, 0.6099, 0.3679]], "relaxed_in": "r²SCAN", "starting_structure": "a calculated one from the Open Quantum Materials Database"}, "ground_state": {"method": "r²SCAN", "program": "dft", "energy_above_hull_meV_per_atom": 9, "magnetic_order": "none"}, "notes_on_the_results": {"notes": ["The path has a gap at every point that was calculated.", "Another reference, in space group P4/nmm, lies 234 meV per atom above the crystal. Its unrelaxed path's barrier is 331 meV per atom. It gives the same polarisation.", "The search went on to far references, which take a large shear, or a shift of over 1.2 Å for some atom or 0.56 Å as a root mean square. Their paths' values are printed only for comparison, since a real crystal may well not switch by so long a route.", "A far one, in space group Pmma, lies 246 meV per atom above the crystal. Its unrelaxed path's barrier is 378 meV per atom, and it carries 108 μC/cm².", "A far one, in space group P222_1, lies 33.1 meV per atom above the crystal. Its unrelaxed path's barrier is 1558 meV per atom, and it carries 124 μC/cm².", "The remaining notes are on the crystal's structure and ground state.", "The crystal lies 9 meV per atom above another structure of this formula, one from OQMD in space group Pmc2_1."]}, "run_times": {"this_property": ["r²SCAN relaxation, 8 runs (16 atoms): from 8 s (72 k-points, 2 steps) to 23 s (48 k-points, 11 steps) on 4 vCPUs (AMD EPYC), summing to 2.0 min.", "r²SCAN single point, 6 runs: from 6 s (8 atoms, 486 k-points) to 15 s (16 atoms, 240 k-points) on 4 vCPUs (AMD EPYC), summing to 66 s.", "r²SCAN single point with band energies, 2 runs (16 atoms): 7 s (72 k-points, bands at 102 k-points) and 8 s (60 k-points, bands at 84 k-points) on 16 vCPUs (AMD EPYC).", "r²SCAN single point with band energies, 8 runs: from 4 s (8 atoms, 128 k-points, bands at 11 k-points) to 9 s (16 atoms, 72 k-points, bands at 4 k-points) on 4 vCPUs (AMD EPYC), summing to 53 s.", "r²SCAN single point with Berry-phase polarisation, 16 runs (16 atoms): from 7 s (144 k-points) to 35 s (288 k-points) on 4 vCPUs (AMD EPYC), summing to 5.8 min.", "r²SCAN single point with Berry-phase polarisation, 18 runs (16 atoms, 288 k-points): 7 to 14 s each on 16 vCPUs (AMD EPYC), summing to 3.1 min.", "The learned potential PET-OMat, screening of polarisation-switching paths (16 atoms, 6 paths): 43 s on 4 vCPUs (AMD EPYC).", "Together these used 96 vCPU-minutes."]}}